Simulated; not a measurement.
{"formula": "Rb2ZrCl6", "space_group": "Fm-3m", "property": "band gap", "method": {"name": "HSE06, without phonons or spin–orbit coupling, but for the values that name the coupling", "program": "dft", "known_error": "In our tests on ten ionic halides to which it gave 4 to 6 eV, HSE06 was 1.1 to 2.6 eV narrower than the measured band gap."}, "values": {"band_gap_eV": 4.84, "gap_type": "direct", "valence_top_at": "Γ", "conduction_bottom_at": "Γ", "least_direct_gap_eV": 4.84, "band_gap_with_spin_orbit_eV": 4.79}, "structure": {"cell": {"a": 10.053}, "sites": [["Rb", "8c", 0.25, 0.25, 0.25], ["Zr", "4a", 0, 0, 0], ["Cl", "24e", 0.2454, 0, 0]], "relaxed_in": "r²SCAN+rVV10", "starting_structure": "a measured one from the Crystallography Open Database"}, "ground_state": {"method": "r²SCAN+rVV10", "program": "dft", "energy_above_hull_meV_per_atom": 0, "band_gap_eV": 3.94, "magnetic_order": "none"}, "notes_on_the_results": {"notes": ["The gap with spin–orbit coupling is HSE06's, less the 0.05 eV that the coupling takes from the gap in r²SCAN on this structure."]}, "run_times": {"this_property": ["HSE06 single point with band energies (9 atoms, 3×3×3 k-mesh, bands at 3 k-points): 13 s on 16 vCPUs (AMD EPYC).", "r²SCAN single point, 2 runs (9 atoms): 5 s (4×4×4 k-mesh) and 9 s (6×6×6 k-mesh) on 4 vCPUs (AMD EPYC).", "r²SCAN single point with band energies, 2 runs (9 atoms, 4×4×4 k-mesh): 6 s (bands at 2 k-points) and 7 s (bands at 20 k-points) on 4 vCPUs (AMD EPYC).", "r²SCAN+SOC single point with band energies (9 atoms, 4×4×4 k-mesh, with a search for the band edges over many further k-points): 7 s on 16 vCPUs (AMD EPYC).", "Together these used 7.1 vCPU-minutes.", "Of these, the runs added for a study of the band edges with spin–orbit coupling (methods run: r²SCAN, r²SCAN+SOC) used 3.7 vCPU-minutes.", "A calculation may also rest on runs that weren't added for it."]}}